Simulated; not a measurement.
{"formula": "RbBrCl2", "space_group": "R-3m", "property": "effective masses", "method": {"name": "r²SCAN+rVV10 without spin–orbit coupling or phonons, as the bare bands' conductivity masses, averaged over each edge's carriers at 300 K", "program": "The DFT code and BoltzTraP2 26.3.1", "known_error": "In our tests against HSE06 with spin–orbit coupling, r²SCAN's mean masses were 8% off for the electrons of 12 semiconductors and 13% off for the holes of nine, which were mostly too light."}, "notes": ["A carrier's mass is the harmonic mean over directions.", "The distance to the next band is the least at one k-point, among the states within 0.1 eV of the edge.", "Coordinates of k are in the reciprocal axes of the conventional cell.", "The remaining notes are on the crystal's structure and ground state.", "The gap of a halide in r²SCAN+rVV10 is typically 25 to 35% too narrow, by our tests."], "values": {"electron_mass_mₑ": 1.3, "electron_masses_by_direction_mₑ": {"in the ab plane": 5.2, "along c": 0.52}, "electron_density_of_states_mass_mₑ": 3.3, "effective_density_of_conduction_states_at_300_K_per_cm3": 1.5e+20, "conduction_bottom_at": "near k = (0, 0, 0.63)", "distance_to_the_next_conduction_band_eV": 3.81, "hole_mass_mₑ": 2.1, "hole_masses_by_direction_mₑ": {"in the ab plane": 3.1, "along c": 1.3}, "hole_density_of_states_mass_mₑ": 5.8, "effective_density_of_valence_states_at_300_K_per_cm3": 3.5e+20, "valence_top_at": "zone-boundary point k = (0, 0.5, 1)", "distance_to_the_next_valence_band_eV": 0.0}, "structure": {"cell": {"a": 5.932, "c": 11.512}, "sites": [["Rb", "3a", 0, 0, 0], ["Br", "3b", 0, 0, 0.5], ["Cl", "6c", 0, 0, 0.2913]], "relaxed_in": "r²SCAN+rVV10", "starting_structure": "a calculated one from the Alexandria database"}, "ground_state": {"method": "r²SCAN+rVV10", "program": "dft", "energy_above_hull_meV_per_atom": 0, "magnetic_order": "none"}, "run_times": {"this_property": ["r²SCAN+rVV10 single point with band energies, 5 runs (4 atoms, 80 k-points): from 4 s (bands at 58 k-points) to 9 s (bands at 257 k-points) on 4 vCPUs (AMD EPYC), summing to 33 s.", "BoltzTraP2, band interpolation and Boltzmann transport (4 atoms, 3 bands, 553 irreducible k-points): 6 s on 4 vCPUs (Intel Xeon).", "Together these used 2.6 vCPU-minutes."]}}